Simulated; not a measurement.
{"formula": "La2Pd5Ge2", "space_group": "P4/mmm", "property": "optical response and colour of a metal", "method": {"name": "r²SCAN", "program": "dft", "known_error": "In our tests on 21 metals, its reflectance near 633 nm missed the measured one by 4 percentage points in the median, but by 19 to 28 in copper, TiN and AuAl₂, and in an earlier test by 38 in VN."}, "notes": ["The spectrum is that of independent particles, without local fields or spin–orbit coupling. The free electrons' damping isn't calculated, but taken as 0.1 eV. The transitions between bands are smeared by 0.1 eV, and their lifetimes, which would smooth peaks and dips, are left out.", "A reflectance is a flat surface's at normal incidence, and the colour is that of its mirror reflection in daylight. They and ε are means over polarisations. The film is free-standing and has that mean ε, and the sunlight is AM1.5G. The sphere is far smaller than the wavelength, and a value for a range is a mean over photon energy.", "r²SCAN misplaces the f levels of La, so the transitions from or to them are unreliable.", "The lowest plasmon is taken as the first energy at which ε₁ rises through zero with an ε₂ under 2, or under 5 if that zero is sharp. The strongest peak of energy loss can lie far higher. Over 8 eV ε₁ often grazes zero, so the plasmon can be many eV wide, and another zero could have counted. Its energy hasn't been tested against measurement."], "values": {"unscreened_plasma_energy_of_free_electrons_eV": 3.91, "least_unscreened_plasma_energy_over_polarisations_eV": 3.61, "polarisation_of_plasmon_and_onset": "across c", "lowest_plasmon_eV": 12.59, "interband_onset_eV": null, "reflectance_percent": {"450 nm": 43, "550 nm": 54, "633 nm": 56, "650 nm": 57}, "permittivity_at_633_nm": {"ε1": -2.3, "ε2": 20}, "interband_ε2": {"0.5 eV": 50, "0.75 eV": 26, "1 eV": 16, "1.25 eV": 27, "1.5 eV": 27, "2 eV": 20, "3 eV": 10, "5 eV": 9.7}, "plasmonic_quality_−ε1/ε2_at_633_nm": 0.11, "colour_CIELAB": {"L*": 79, "a*": -3, "b*": 11, "C*": 11}, "sunlight_absorbed_by_an_opaque_piece_percent": 45, "daylight_through_a_10_nm_film_percent": 27, "width_of_hyperbolic_range_eV": 0.0, "absorption_of_a_small_sphere_in_water_um2_per_um3": {"400 to 700 nm": 19, "700 to 1350 nm": 5.3}, "mean_interband_ε2_from_800_to_2500_nm": 27}, "structure": {"cell": {"a": 4.37, "c": 9.02}, "sites": [["La", "1a", 0, 0, 0], ["La", "1b", 0, 0, 0.5], ["Pd", "1c", 0.5, 0.5, 0], ["Pd", "4i", 0, 0.5, 0.2254], ["Ge", "2h", 0.5, 0.5, 0.3592]], "relaxed_in": "r²SCAN", "starting_structure": "a calculated one from the Alexandria database"}, "ground_state": {"method": "r²SCAN", "program": "dft", "energy_above_hull_meV_per_atom": 27, "magnetic_order": "none"}, "notes_on_the_results": {"notes": ["The free electrons' plasma energy is 3.91 eV (4.1 across c and 3.6 along c). The plasmon is given for light polarised across c, where the crystal conducts best. That polarisation's ε₁ first rises through zero at 1.00 eV, but with an ε₂ of 17 that is too damped to count as a plasmon. The lowest zero that is sharp, or has little loss, is the plasmon at 12.59 eV.", "Up to 8 eV, the mean ε₂ of the transitions between bands has a local peak of 29 at 1.4 eV. For light polarised across c, the ε₂ of the transitions between bands is already over 1 at 0.3 eV, the lowest energy that is looked at, so no onset is given. A clear window, in which it stays under 1 just above the plasmon, is looked for only where the plasmon lies under 5 eV.", "The absorption of a small sphere of it in water has no strong, clear peak between 0.5 and 5 eV, but rises to 51 μm² per μm³ by 5 eV. The sphere's plasmon needs ε₁ near −3.5 and a small ε₂.", "From 3.07 eV to 3.84 eV, ε₁ is negative for one polarisation and positive for another, and that is the widest of several such stretches. But to count as hyperbolic it has to be larger in size than ε₂ in both, and no such range is 0.05 eV wide. Within that stretch it comes nearest at 3.23 eV, where ε is 1.2 + 11i across c and −1.2 + 11i along c."]}, "run_times": {"this_property": ["r²SCAN single point with independent-particle optics (9 atoms, 384 k-points, 192-point k-mesh for the optics, 171 bands, k·p interpolation between the k-points): 2.0 min on 4 vCPUs (AMD EPYC)."]}}